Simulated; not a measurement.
{"material": "monolayer h-BN on ZrSiTe", "family": "monolayer boron nitride on conductors", "design": {"channel": "h-BN", "contact": "ZrSiTe", "face": null}, "system": "monolayer h-BN on ZrSiTe", "channel": "h-BN", "contact": "ZrSiTe", "contact_structure": "ZrSiS type", "contact_face": "(001)", "method": "One unstrained sheet on a slab of the contact, relaxed in r²SCAN+rVV10 by our DFT code, with 0.1 eV of Gaussian smearing, from a structure that the learned potential PET-MAD had chosen and relaxed. The free sheet's HSE06 band edges, with spin–orbit shifts from r²SCAN in VASP, are placed by the electrostatic potential at the sheet's innermost atoms. The values are the cells' weighted mean.", "check_against_measurements": {"summary": "Against published spectra on nine clean conductors (graphite, and faces of Cu, Ni, Pt, Ir, Rh and Ru, such as those of Fernandez et al.), the hole barriers were all too low, by 0.49 eV on average. The change from one contact to another was 0.40 eV off (root mean square), against 0.93 for predicting no change, or 0.39 against 0.52 without Ni. Rh counts at the upper of its two bands, and Ru at an upper band that was read by eye from a figure of Brugger et al. (2008). With the value that they state, the change is 1.14 eV off, against 1.44. A tenth measured contact gave no result. The other properties, the metallic compounds and the layered conductors but graphite weren't compared. These figures are from single relaxations, with no second start close to the contact.", "properties": {"hole barrier": {"bar": "missed, with an error in a change of 1.14 eV if Ru counts at its source's own value, against a bar of 0.40 and 1.44 for predicting no change, though the least resolved change rests on the 0.40 eV that its upper band gives", "least_change_taken_as_resolved": "0.4 eV"}}}, "known_limit": "A grown sheet's large moiré, with its tightly and loosely bound regions, isn't represented. Free h-BN's calculated conduction edge lies at Γ and near the vacuum level, so it is probably a diffuse state outside the sheet, which a contact would move. It was shifted rigidly all the same. The barrier to the sheet's own band at K is about 0.5 eV higher.", "limits": "This is an ideal, clean and static contact to an undoped sheet, unlike a metal that is evaporated straight onto one. The free sheet's edges are moved rigidly, which leaves out the contact's screening of the gap and the mixing of their states. Barriers read from transistors can be far lower. Only pure Fe, Co and Ni have spin, and no charge density wave is looked for, though a contact's free top layer can relax into one. The sheet can shift one thin slab's work function by up to about 0.3 eV.", "definitions": "The electron barrier is the sheet's conduction edge less the Fermi level, and the hole barrier the Fermi level less its valence edge. The spacing is between the two facing planes of atoms. The work of separation parts the two without letting either relax.", "free_sheet": {"structure": "honeycomb", "lattice_A": [2.499, 2.499], "ionisation_energy_eV": 6.576, "electron_affinity_eV": 0.955}, "values": {"electron_barrier_eV": 3.701, "hole_barrier_eV": 1.92, "work_function_of_slab_underside_eV": 4.898, "vacuum_level_change_on_adding_sheet_eV": -0.193, "rigid_work_of_separation_J_per_m2": 0.257, "spacing_between_outer_planes_A": 3.61}, "cells": [{"contact_thickness": "1 layer", "contact_strains": [0.0174, -0.021], "area_A2": 81.15, "weight": 1, "values": {"electron_barrier_eV": 3.701, "hole_barrier_eV": 1.92, "work_function_of_slab_underside_eV": 4.898, "vacuum_level_change_on_adding_sheet_eV": -0.193, "rigid_work_of_separation_J_per_m2": 0.257, "spacing_between_outer_planes_A": 3.61}, "largest_force_eV_per_A": 0.003, "structure_from_learned_potential": {"cell_A": [[-7.498, 0.0, 0.0], [3.749, -10.823, 0.0], [0.0, 0.0, 24.562]], "symbols": ["B", "N", "B", "N", "B", "N", "B", "N", "B", "N", "B", "N", "B", "N", "B", "N", "B", "N", "B", "N", "B", "N", "B", "N", "B", "N", "B", "N", "B", "N", "Te", "Te", "Te", "Te", "Te", "Te", "Zr", "Zr", "Zr", "Zr", "Zr", "Zr", "Si", "Si", "Si", "Si", "Si", "Si", "Si", "Si", "Si", "Si", "Si", "Si", "Zr", "Zr", "Zr", "Zr", "Zr", "Zr", "Te", "Te", "Te", "Te", "Te", "Te"], "positions_A": [[-3.158, -13.242, 17.542], [-3.158, -11.8, 17.545], [-4.408, -11.077, 17.536], [-4.408, -9.633, 17.542], [-5.658, -8.911, 17.54], [-5.658, -7.469, 17.535], [-6.908, -6.748, 17.54], [-6.908, -5.305, 17.531], [-0.659, -13.242, 17.543], [-0.659, -11.8, 17.545], [-1.909, -11.078, 17.532], [-1.909, -9.636, 17.52], [-3.158, -8.913, 17.538], [-3.158, -7.47, 17.562], [-4.408, -6.748, 17.54], [-4.408, -5.305, 17.531], [-5.658, -4.583, 17.527], [-5.658, -3.141, 17.529], [1.84, -13.241, 17.549], [1.84, -11.798, 17.529], [0.591, -11.077, 17.536], [0.591, -9.632, 17.543], [-0.66, -8.912, 17.539], [-0.66, -7.47, 17.561], [-1.909, -6.749, 17.542], [-1.909, -5.306, 17.515], [-3.158, -4.583, 17.534], [-3.158, -3.14, 17.562], [-0.66, -4.583, 17.534], [-0.66, -3.14, 17.56], [0.002, -0.0, 14.033], [0.004, -3.61, 14.038], [0.002, -7.216, 14.036], [-3.751, -0.001, 14.032], [-3.752, -3.61, 14.037], [-3.75, -7.215, 14.035], [-1.874, -1.806, 12.656], [-1.874, -5.412, 12.656], [-1.874, -9.019, 12.654], [-5.623, -1.806, 12.653], [-5.623, -5.413, 12.652], [1.875, -9.02, 12.653], [0.0, -1.803, 10.535], [-0.0, -5.41, 10.535], [0.0, -9.018, 10.535], [-3.749, -1.803, 10.535], [-3.749, -5.41, 10.535], [-3.749, -9.018, 10.535], [-1.876, -0.001, 10.519], [-1.876, -3.608, 10.519], [-1.876, -7.215, 10.519], [-5.625, -0.0, 10.518], [-5.625, -3.608, 10.518], [1.873, -7.215, 10.518], [0.0, 0.0, 8.401], [0.0, -3.608, 8.401], [0.0, -7.215, 8.401], [-3.749, 0.0, 8.401], [-3.749, -3.608, 8.401], [-3.749, -7.215, 8.401], [-1.875, -1.804, 7.0], [-1.875, -5.411, 7.0], [-1.875, -9.019, 7.0], [-5.624, -1.804, 7.0], [-5.624, -5.411, 7.0], [1.875, -9.019, 7.0]]}, "structure_after_dft": {"cell_A": [[-7.498, 0.0, 0.0], [3.749, -10.823, 0.0], [0.0, 0.0, 24.562]], "symbols": ["B", "N", "B", "N", "B", "N", "B", "N", "B", "N", "B", "N", "B", "N", "B", "N", "B", "N", "B", "N", "B", "N", "B", "N", "B", "N", "B", "N", "B", "N", "Te", "Te", "Te", "Te", "Te", "Te", "Zr", "Zr", "Zr", "Zr", "Zr", "Zr", "Si", "Si", "Si", "Si", "Si", "Si", "Si", "Si", "Si", "Si", "Si", "Si", "Zr", "Zr", "Zr", "Zr", "Zr", "Zr", "Te", "Te", "Te", "Te", "Te", "Te"], "positions_A": [[-3.161, -13.246, 17.598], [-3.16, -11.803, 17.599], [-4.41, -11.081, 17.588], [-4.41, -9.638, 17.592], [-5.66, -8.916, 17.589], [-5.66, -7.473, 17.588], [-6.91, -6.752, 17.591], [-6.91, -5.309, 17.583], [-0.661, -13.246, 17.598], [-0.661, -11.803, 17.598], [-1.911, -11.082, 17.59], [-1.911, -9.638, 17.583], [-3.161, -8.916, 17.597], [-3.16, -7.474, 17.619], [-4.41, -6.752, 17.592], [-4.41, -5.309, 17.583], [-5.66, -4.587, 17.58], [-5.66, -3.144, 17.586], [1.838, -13.246, 17.604], [1.838, -11.802, 17.585], [0.588, -11.081, 17.588], [0.589, -9.638, 17.592], [-0.661, -8.916, 17.596], [-0.662, -7.474, 17.617], [-1.911, -6.753, 17.604], [-1.911, -5.309, 17.583], [-3.16, -4.587, 17.591], [-3.16, -3.144, 17.615], [-0.661, -4.587, 17.591], [-0.662, -3.144, 17.613], [-0.0, -0.0, 13.983], [0.002, -3.608, 13.984], [0.002, -7.215, 13.985], [-3.749, 0.0, 13.983], [-3.751, -3.608, 13.984], [-3.751, -7.215, 13.985], [-1.875, -1.804, 12.612], [-1.875, -5.412, 12.613], [-1.875, -9.019, 12.612], [-5.624, -1.804, 12.61], [-5.624, -5.411, 12.61], [1.874, -9.019, 12.61], [-0.0, -1.804, 10.49], [-0.0, -5.411, 10.49], [-0.0, -9.019, 10.49], [-3.749, -1.804, 10.49], [-3.749, -5.411, 10.49], [-3.749, -9.019, 10.49], [-1.875, -0.0, 10.47], [-1.875, -3.608, 10.471], [-1.875, -7.215, 10.471], [-5.624, 0.0, 10.47], [-5.624, -3.608, 10.47], [1.874, -7.215, 10.47], [0.0, 0.0, 8.349], [0.0, -3.608, 8.349], [0.0, -7.215, 8.349], [-3.749, 0.0, 8.349], [-3.749, -3.608, 8.349], [-3.749, -7.215, 8.349], [-1.875, -1.804, 6.973], [-1.875, -5.411, 6.973], [-1.875, -9.019, 6.973], [-5.624, -1.804, 6.973], [-5.624, -5.411, 6.973], [1.875, -9.019, 6.973]]}}], "run_times": ["starting structure from the learned potential PET-MAD (66 atoms): 40 s on 16 vCPUs (AMD EPYC).", "r²SCAN+rVV10 relaxation in our DFT code (66 atoms): 132 s on 16 vCPUs (AMD EPYC).", "r²SCAN+rVV10 single point in our DFT code (66 atoms): 92 s on 16 vCPUs (AMD EPYC).", "r²SCAN+rVV10 single points on the whole and its two parts in our DFT code (66 atoms): 84 s on 16 vCPUs (AMD EPYC)."]}